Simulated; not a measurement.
{"material": "amorphous Mg₂₈In₂₆Sn₂₃Zn₂₃ oxide", "family": "amorphous oxide semiconductors", "design": {"base": "Sn", "second": "Zn", "second_percent": 23, "third": "Mg", "third_percent": 28, "fourth": "In", "fourth_percent": 26}, "nominal_atomic_percent": {"In": 11.02, "Mg": 11.86, "O": 57.63, "Sn": 9.75, "Zn": 9.75}, "method": "One cell of this glass, which learned potentials quenched from the melt and DFT then relaxed. One cell's values scatter about the glass's. Springs kept the hot anions from pairing. So fast a quench leaves more disorder than a real glass has, and the composition may really crystallise or unmix. VASP then calculated the cells in r²SCAN+rVV10 at one k-point, without spin. A cell counts as relaxed if no force is over 0.15 eV/Å. A learned potential proposes how the ions follow a strain or a field, and directions in which it slides are pinned. That can leave one cell's modulus a fifth too high. The moduli are Voigt's averages, an upper bound. Neighbours are counted within 1.32 times the cation's usual distance to its three nearest anions, and their means are over the cations. The mean bond length averages each kind of bond's median. The formation energy is from the elements' crystals and molecules, whose runs had their own cutoff and k-meshes, with no correction. The electrons' responses are plain r²SCAN's. ε∞ is from our DFT code, by perturbation theory on a 3×3×3 mesh, with the cells as VASP had relaxed them. The ions' part of κ is VASP's, with Born charges from a finite field at one k-point. The spectrum is VASP's, of independent electrons on a 3×3×3 mesh, with the empty bands raised by HSE06's shift. Tauc's line is fitted where α is 30,000 to 200,000 per cm, and no gap is given where it ends well below the cells' lowest transitions. The index is at 633 nm, from our DFT code's ε∞, with that spectrum's dispersion.", "check_against_measurements": {"summary": "Against measurements on dense films and bulk glasses of oxides and oxynitrides, this method's mean error, and its root-mean-square error in a change, were: density 1% low and 5% (45 cases); Young's modulus 18% low and 21% (29 cases); index 1% high and 3% (34 cases); dielectric constant κ 3% low and 37% (76 cases); Tauc gap 13% low and 23% (31 cases, and 1 with no value). Over amorphous materials of all sorts, they were 1% high and 2% for 50 bond lengths, and 1% high and 13% for 53 coordination numbers. No formation energy or thermal conductivity was compared. Those cases had ε∞ from VASP's finite field at one k-point, so the index and κ with our DFT code's ε∞ haven't been compared with measurements.", "properties": {"density": {"bar": "met", "least_change_taken_as_resolved": "12%"}, "Young's modulus": {"bar": "missed, with an error in a change of 21% (23% among films), against a bar of 11% and 64% for predicting no change", "least_change_taken_as_resolved": "26%"}, "refractive index": {"bar": "missed, with an error in a change of 4.1% among films, against a bar of 3.5% and 19% for predicting no change", "least_change_taken_as_resolved": "7%"}, "dielectric constant κ": {"bar": "missed, with an error in a change of 37% (45% among films), against a bar of 15% and 90% for predicting no change", "least_change_taken_as_resolved": "57%"}, "mean bond length": {"bar": "missed, with an error in a change of 2.7% among films, against a bar of 2% and 22% for predicting no change", "least_change_taken_as_resolved": "4%"}, "mean coordination number": {"bar": "missed, with an error in a change of 13% (15% among films), against a bar of 10% and 69% for predicting no change", "least_change_taken_as_resolved": "17%"}}}, "atoms_in_the_cell": {"In": 10, "Mg": 12, "O": 57, "Sn": 10, "Zn": 10}, "density_g_per_cm3": 5.749, "youngs_modulus_gpa": 117.44, "mean_coordination": 5.119, "mean_bond_length_angstrom": 2.061, "formation_energy_ev_per_atom": -2.017, "static_dielectric_constant": 15.501, "refractive_index": 2.041, "bulk_modulus_gpa": 118.278, "shear_modulus_gpa": 44.001, "electronic_dielectric_constant": 3.984, "hse06_gap_between_levels_at_gamma_ev": 2.589, "failures": [], "structure_from_the_learned_potential": {"cubic_cell_side_angstrom": 10.689, "positions_angstrom": {"In": [[4.659, 9.206, 6.579], [9.94, 7.419, 6.918], [6.919, 8.644, 9.71], [7.606, 9.991, 6.388], [3.437, 7.019, 2.14], [5.261, 0.88, 1.107], [6.901, 1.037, 8.883], [0.93, 7.169, 4.034], [1.783, 4.581, 8.4], [0.34, 5.095, 1.141]], "Mg": [[8.219, 3.208, 0.953], [10.03, 1.986, 7.944], [3.876, 5.825, 5.788], [0.213, 10.238, 9.092], [4.14, 3.989, 0.48], [1.201, 2.229, 10.561], [7.642, 1.156, 3.742], [10.276, 4.387, 6.16], [3.988, 7.458, 9.745], [4.81, 1.473, 5.633], [8.893, 5.49, 3.53], [9.375, 7.904, 1.113]], "O": [[4.689, 8.296, 3.134], [1.206, 2.632, 1.913], [0.041, 5.667, 7.691], [7.325, 7.335, 0.954], [2.865, 3.246, 9.834], [1.83, 5.738, 2.486], [4.869, 1.263, 9.75], [7.271, 8.182, 4.137], [9.097, 5.984, 5.447], [3.188, 2.446, 4.772], [3.461, 1.386, 7.447], [5.447, 4.196, 9.611], [3.796, 4.49, 7.305], [8.726, 10.544, 4.726], [5.929, 2.308, 7.343], [5.883, 6.879, 9.3], [8.997, 3.633, 7.552], [5.606, 9.439, 0.509], [2.563, 6.44, 8.867], [6.64, 4.932, 6.538], [0.52, 8.474, 8.277], [10.553, 8.56, 5.241], [8.405, 9.483, 1.946], [3.293, 0.207, 2.105], [10.316, 6.654, 10.677], [9.504, 4.179, 2.207], [2.645, 8.088, 0.355], [0.989, 3.066, 7.088], [8.267, 1.146, 7.275], [3.075, 10.389, 5.508], [8.875, 2.901, 4.788], [4.382, 2.796, 2.063], [4.089, 5.12, 3.957], [6.546, 4.079, 1.565], [4.521, 5.916, 0.771], [9.874, 7.099, 2.868], [6.251, 2.553, 4.615], [8.152, 4.68, 10.295], [0.545, 4.242, 4.419], [10.167, 1.317, 9.908], [0.484, 0.449, 7.202], [2.2, 6.817, 5.674], [5.812, 10.499, 5.506], [6.229, 9.868, 8.137], [8.657, 9.745, 9.712], [1.962, 0.258, 10.171], [1.979, 8.652, 2.922], [7.93, 7.977, 6.956], [0.733, 1.211, 4.411], [6.935, 5.452, 3.842], [3.543, 8.899, 8.294], [6.211, 0.209, 2.783], [0.399, 4.025, 10.026], [7.399, 1.452, 0.173], [5.221, 7.18, 6.244], [10.684, 9.598, 0.755], [9.027, 1.595, 2.235]], "Sn": [[6.516, 5.616, 0.193], [7.529, 3.098, 6.313], [1.925, 9.76, 1.155], [6.454, 8.894, 2.359], [10.395, 2.674, 3.373], [5.633, 4.006, 3.337], [1.917, 1.491, 6.111], [4.348, 2.891, 8.491], [9.061, 0.259, 0.643], [7.094, 6.661, 5.504]], "Zn": [[3.476, 9.715, 3.788], [9.1, 8.775, 3.8], [2.136, 7.784, 7.353], [2.36, 4.287, 3.974], [5.519, 5.487, 7.989], [9.527, 4.924, 9.067], [10.501, 10.49, 5.47], [3.46, 0.018, 8.979], [2.764, 1.926, 2.888], [1.105, 7.362, 9.804]]}}, "structure_relaxed_by_dft": {"cubic_cell_side_angstrom": 10.659, "positions_angstrom": {"In": [[4.637, 9.188, 6.571], [9.913, 7.403, 6.9], [6.903, 8.607, 9.667], [7.578, 9.957, 6.351], [3.43, 6.991, 2.157], [5.245, 0.884, 1.101], [6.892, 1.025, 8.853], [0.913, 7.127, 4.02], [1.778, 4.564, 8.371], [0.33, 5.088, 1.127]], "Mg": [[8.21, 3.19, 0.933], [10.003, 1.986, 7.923], [3.857, 5.806, 5.771], [0.218, 10.215, 9.06], [4.076, 3.991, 0.481], [1.199, 2.213, 10.535], [7.619, 1.171, 3.728], [10.25, 4.376, 6.134], [3.98, 7.437, 9.733], [4.818, 1.498, 5.628], [8.846, 5.48, 3.499], [9.338, 7.88, 1.093]], "O": [[4.68, 8.275, 3.135], [1.21, 2.617, 1.908], [0.054, 5.657, 7.656], [7.303, 7.302, 0.963], [2.844, 3.222, 9.801], [1.825, 5.707, 2.46], [4.862, 1.256, 9.721], [7.257, 8.166, 4.14], [9.08, 5.976, 5.419], [3.191, 2.442, 4.756], [3.463, 1.379, 7.421], [5.414, 4.189, 9.598], [3.785, 4.469, 7.274], [8.704, 10.525, 4.703], [5.923, 2.306, 7.325], [5.863, 6.855, 9.282], [8.98, 3.63, 7.531], [5.587, 9.407, 0.497], [2.568, 6.409, 8.851], [6.63, 4.923, 6.531], [0.519, 8.453, 8.252], [10.518, 8.531, 5.222], [8.381, 9.447, 1.94], [3.3, 0.193, 2.097], [10.251, 6.626, 10.609], [9.477, 4.168, 2.191], [2.632, 8.057, 0.362], [0.987, 3.058, 7.055], [8.253, 1.141, 7.241], [3.029, 10.327, 5.517], [8.855, 2.911, 4.768], [4.361, 2.802, 2.053], [4.076, 5.13, 3.936], [6.562, 4.058, 1.578], [4.508, 5.899, 0.783], [9.848, 7.066, 2.834], [6.238, 2.553, 4.6], [8.125, 4.662, 10.253], [0.547, 4.244, 4.398], [10.135, 1.317, 9.882], [0.481, 0.451, 7.19], [2.186, 6.79, 5.651], [5.78, 10.479, 5.483], [6.203, 9.84, 8.104], [8.63, 9.719, 9.676], [1.951, 0.255, 10.149], [1.969, 8.62, 2.925], [7.905, 7.95, 6.967], [0.733, 1.21, 4.399], [6.902, 5.444, 3.84], [3.535, 8.862, 8.289], [6.196, 0.214, 2.774], [0.395, 4.005, 9.997], [7.378, 1.448, 0.173], [5.197, 7.156, 6.243], [10.649, 9.561, 0.759], [9.008, 1.589, 2.229]], "Sn": [[6.493, 5.585, 0.199], [7.514, 3.097, 6.298], [1.917, 9.727, 1.16], [6.434, 8.868, 2.349], [10.369, 2.669, 3.36], [5.612, 3.998, 3.321], [1.919, 1.481, 6.095], [4.342, 2.881, 8.471], [9.037, 0.257, 0.645], [7.073, 6.644, 5.496]], "Zn": [[3.462, 9.685, 3.794], [9.085, 8.759, 3.776], [2.136, 7.764, 7.332], [2.361, 4.272, 3.949], [5.489, 5.488, 7.961], [9.504, 4.941, 9.041], [10.473, 10.456, 5.462], [3.461, 0.012, 8.966], [2.759, 1.896, 2.888], [1.105, 7.338, 9.784]]}}, "run_times": ["r²SCAN response to a field in our DFT code, 4 runs (99 to 104 atoms): 27 to 32 s each on one H100."]}